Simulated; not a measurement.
{"formula": "Rb2NaCoF6", "space_group": "Immm", "property": "surface energy and band edges", "of": {"face": "(0 1 1)", "termination": "half a plane of Na, with Rb at 1.22 Å beneath it as cut"}, "method": {"name": "r²SCAN+U (U = 2.3 eV on Co) on a slab", "program": "dft", "known_error": "Magnets with a gap are untested, and on ten faces of other crystals ionisation energies were on average 0.8 eV too low in r²SCAN and 0.4 eV off in HSE06, and up to 1.7 and 1.1 too low. No slab in those tests had a U."}, "notes": ["The slab was started in the crystal's magnetic order, and no other was tried at the face.", "The band edges are the crystal's own, and leave out the face's states in the gap.", "The moments are sizes, for each element's outermost atoms, however deep those lie. Each is within a sphere whose radius is about 0.4 of its atom's shortest bond, so a change in that bond at the face changes the value by that alone.", "The cut leaves half of one plane on each side, and a face that ends in a whole plane can have very different values.", "The cut breaks 19.7 Rb–F (2.97 to 2.98 Å) and 9.8 Na–F (2.27 to 2.28 Å) bonds per nm², for the two new faces together.", "The slab is bare and stoichiometric. A learned potential (PET-OMat) chose its cut and starting positions, from which r²SCAN+U relaxed it, with its middle held. A reconstruction may have been missed.", "The remaining notes are on the crystal's structure and ground state.", "In our tests on five chlorides and bromides, the gap in r²SCAN with a U was up to 1.5 eV too narrow. We have tested no fluoride, whose gap may be several eV too narrow.", "r²SCAN+U can choose the wrong magnetic order, or give one to a crystal that really has none.", "With a U, an order of the d orbitals can distort a crystal far more than it really does."], "caution": "Some of these results are doubtful; see the notes after them.", "structure": {"cell": {"a": 5.897, "b": 5.955, "c": 8.448}, "sites": [["Rb", "4i", 0, 0, 0.2508], ["Na", "2b", 0, 0.5, 0.5], ["Co", "2d", 0.5, 0, 0.5], ["F", "4j", 0.5, 0, 0.269], ["F", "8n", 0.2262, 0.2697, 0]], "relaxed_in": "r²SCAN+U (U = 2.3 eV on Co)", "starting_structure": "a calculated one from the Materials Project", "slab": {"atoms": 100, "thickness_A": 24.3, "surface_cell": {"a": 5.9, "b": 10.34, "gamma": 90.0}}}, "values": {"surface_energy_J_per_m2": 0.5, "ionisation_energy_eV": 5.93, "electron_affinity_eV": 3.45, "gap_at_face_eV": 2.26, "filled_surface_states_above_valence_top_eV": 0.22, "tensile_surface_stress_averaged_over_directions_N_per_m": -0.2, "outer_atoms_move_out_from_slab_middle_A": {"Na": -0.25}, "moment_within_spheres_of_topmost_atoms_μB": {"Co": 3.11}, "their_moment_within_spheres_in_the_crystal_μB": {"Co": 3.16}}, "ground_state": {"method": "r²SCAN+U", "program": "dft", "energy_above_hull_meV_per_atom": 0, "magnetic_order": "antiferromagnetic"}, "notes_on_the_results": {"notes": ["A calculation of the band edges in HSE06 failed.", "In the slab's middle, the orbitals that have a U started from the crystal's own filling. Near its faces they went on from a thinner slab's, which had started from that too. The free atoms were slightly shaken. Some or all of the outer Co ions ended in another filling than the crystal's. The outer ions' other fillings weren't searched, and one may lie lower.", "The remaining notes are on the crystal's structure and ground state.", "The crystal's structure is within 0.1 Å of space group Fm-3m.", "The crystal's relaxation began in space group Fm-3m with 10 atoms in the primitive cell, and didn't keep that symmetry."]}, "run_times": {"this_property": ["The learned potential PET-OMat, first guess at the structure, which DFT may not use (20 atoms): 12 s on 4 vCPUs (AMD EPYC).", "The learned potential PET-OMat, screening and relaxations of candidate slabs, 4 runs: from 84 s (at most 96 atoms, 1 face) to 13 min (at most 200 atoms, 5 faces) on 16 vCPUs (AMD EPYC), summing to 18 min.", "r²SCAN+U single point, 16 runs (spin-polarised, cell with vacuum): from 28 s (40 atoms, 9 k-points) to 5.2 min (100 atoms, 9 k-points) on 16 vCPUs (AMD EPYC), summing to 23 min.", "r²SCAN+U single point, 3 runs (20 atoms, spin-polarised): from 21 s (54 k-points) to 23 s (48 k-points) on 4 vCPUs (AMD EPYC), summing to 67 s.", "r²SCAN+U relaxation in a fixed cell, 13 runs (spin-polarised): from 40 s (20 atoms, 40 k-points, 6 steps) to 4.8 min (60 atoms, 6 k-points, cell with vacuum, 7 steps) on 16 vCPUs (AMD EPYC), summing to 31 min.", "r²SCAN+U single point with band energies, 5 runs (spin-polarised, cell with vacuum): from 3.2 min (60 atoms, 16 k-points, bands at 38 k-points) to 6.2 min (100 atoms, 9 k-points, bands at 20 k-points) on 16 vCPUs (AMD EPYC), summing to 23 min.", "r²SCAN+U single point with band energies (20 atoms, 24 k-points, bands at 1 k-point, spin-polarised): 17 s on 4 vCPUs (AMD EPYC).", "HSE06 single point with band energies (20 atoms, 24 k-points, bands at 1 k-point, spin-polarised): 23 s on 16 vCPUs (AMD EPYC).", "HSE06 single point, with its SCF unconverged, 3 runs (60 atoms, spin-polarised, cell with vacuum): from 14 min (4 k-points) to 29 min (6 k-points) on 16 vCPUs (AMD EPYC), summing to 57 min.", "HSE06 single point, unfinished, 2 runs (60 atoms, 4 k-points, spin-polarised, cell with vacuum): 5.0 to 20 h each on 16 vCPUs (AMD EPYC).", "HSE06 single point (40 atoms, 9 k-points, spin-polarised, cell with vacuum): 2.2 h on 16 vCPUs (AMD EPYC).", "Together these used 475 vCPU-hours.", "These runs were for 5 cuts of its faces together."]}}